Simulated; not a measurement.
{"formula": "Hf2ZnAl3", "space_group": "R-3m", "property": "plasma frequency and Fermi velocity", "method": {"name": "r²SCAN", "program": "The DFT code and BoltzTraP2 26.3.1", "known_error": "In our tests on 28 metals, its plasma frequencies missed the measured ones by 13% in the median and were mostly too high, most of all in the magnets Fe and FeSn, at 1.7 and 2.6 times the measured."}, "notes": ["BoltzTraP2 interpolated the bands from 231 irreducible k-points. The sums over the Fermi surface are at 300 K, without spin–orbit coupling. The plasma frequency is Drude's, unscreened. All electrons are taken to have one mean free path λ, which isn't calculated. Correlations that make electrons heavier are left out."], "structure": {"cell": {"a": 5.26, "c": 12.603}, "sites": [["Hf", "6c", 0, 0, 0.3756], ["Zn", "3a", 0, 0, 0], ["Al", "9d", 0.5, 0, 0.5]], "relaxed_in": "r²SCAN", "starting_structure": "a calculated one from the Materials Project"}, "values": {"plasma_frequency_eV": 3.26, "rms_fermi_velocity_1e5_m_per_s": 4.54, "resistivity_times_mean_free_path_1e-16_ohm_m2": 21.7, "lowest_plasma_frequency_eV": 3.11, "highest_plasma_frequency_eV": 3.33, "resistivity_times_mean_free_path_along_best_axis_1e-16_ohm_m2": 20.7, "resistivity_times_mean_free_path_along_worst_axis_1e-16_ohm_m2": 24.0}, "ground_state": {"method": "r²SCAN", "program": "dft", "energy_above_hull_meV_per_atom": 0, "magnetic_order": "none"}, "notes_on_the_results": {"notes": ["The plasma frequency is 3.33 eV in the ab plane and 3.11 along c, with a root mean square of 3.26. On their own k-mesh, these sums have 0.33 states per eV and atom at the Fermi level.", "The resistivity times λ is 20.7 × 10⁻¹⁶ Ω m² in the ab plane and 24.0 along c, with a harmonic mean of 21.7."]}, "run_times": {"this_property": ["r²SCAN single point with band energies, 3 runs (6 atoms, 448 k-points): from 11 s (bands at 85 k-points) to 19 s (bands at 320 k-points) on 4 vCPUs (AMD EPYC), summing to 48 s.", "BoltzTraP2, band interpolation and Boltzmann transport, 2 runs (6 atoms, 5 bands): 4 s (85 irreducible k-points) and 5 s (231 irreducible k-points) on 4 vCPUs (AMD EPYC).", "Together these used 3.8 vCPU-minutes."]}}